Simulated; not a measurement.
{"formula": "Sr2AlSnTe5", "space_group": "Cmc2_1", "property": "Mössbauer parameters", "of": {"nucleus": "119Sn"}, "method": {"name": "r²SCAN+rVV10", "program": "dft", "known_error": "In our tests its isomer shifts missed 27 measured ones by 0.12 mm/s on average, and its splittings were typically a quarter off, and too large for tin(II)."}, "notes": ["The parameters are for atoms at rest. Velocities are for the γ ray of 23.87 keV. The splitting has the sign of eQVzz, for the excited level's tabulated quadrupole moment Q of −132 mb (Stone, IAEA, INDC(NDS)-0833, 2021).", "The isomer shift is against CaSnO₃ or SnO₂, from the density at the nucleus by a straight line that is fitted to the measured shifts of 27 sites. How well it ranks similar crystals hasn't been tested.", "Spin–orbit coupling is left out, which can move the gradients at and beside Sn and Te. In our tests it moved some heavy elements' by next to nothing, and Bi's in Bi₂Se₃ by over half."], "structure": {"cell": {"a": 4.31, "b": 20.304, "c": 13.547}, "sites": [["Sr", "4a", 0, 0.1093, 0], ["Sr", "4a", 0, 0.1222, 0.3697], ["Al", "4a", 0, 0.4354, 0.2377], ["Sn", "4a", 0, 0.2192, 0.6507], ["Te", "4a", 0, 0.0457, 0.6262], ["Te", "4a", 0, 0.2771, 0.9964], ["Te", "4a", 0, 0.3137, 0.3106], ["Te", "4a", 0, 0.3594, 0.6812], ["Te", "4a", 0, 0.4996, 0.4018]], "relaxed_in": "r²SCAN+rVV10", "starting_structure": "a calculated one from the Alexandria database"}, "values": {"sites": {"Sn": {"isomer_shift_mm_per_s": 2.86, "quadrupole_splitting_mm_per_s": 0.31, "Vzz_1e21_V_per_m2": -3.52, "asymmetry": 0.66, "Vzz_axis": "towards a neighbouring Te"}}}, "ground_state": {"method": "r²SCAN+rVV10", "program": "dft", "energy_above_hull_meV_per_atom": 43, "magnetic_order": "none"}, "notes_on_the_results": {"notes": ["By Löwdin's projections, Sn's valence shell holds 1.68 s and 2.04 p electrons, of which the p orbital along the axis of Vzz holds 0.69 electrons, and the two across it 0.68 each on average. These counts move charge from anions to cations, so they compare only between sites with like neighbours, and to about 0.03 electron. In our tests an imbalance of under 0.2 electron followed the gradient poorly. In a few test crystals an s electron was worth about +3.6 mm/s of shift, and a p electron −0.4."]}, "run_times": {"this_property": ["r²SCAN+rVV10 single point with electric field gradients, 2 runs (18 atoms): 51 s (144 k-points) and 95 s (432 k-points) on 16 vCPUs (Intel Xeon).", "r²SCAN+rVV10 single point (18 atoms, 144 k-points): 74 s on 16 vCPUs (Intel Xeon).", "Together these used 59 vCPU-minutes."]}}